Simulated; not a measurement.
{"formula": "PbTe", "space_group": "Pm-3m", "property": "band gap", "method": {"name": "HSE06, without phonons or spin–orbit coupling", "program": "dft", "known_error": "In our tests HSE06 closed several narrow gaps, of up to 0.3 eV, and an optical one of 0.75 eV. A zero can also be false where the real crystal has a lower symmetry."}, "notes": ["The calculation keeps the crystal's symmetry, so it could miss a gap that needs orbitals or charges to order, or atoms to pair."], "caution": "The crystal's structure or ground state is in some doubt; see the notes after the results.", "values": {"band_gap_eV": 0.0, "band_gap_with_spin_orbit_eV": null}, "measured": ["Measured on PbTe (phase not stated): band gap 0.29 eV (298 K, direct, at L, optical absorption).", "Measured on PbTe (phase not stated): band gap 0.31 eV (300 K, at L point).", "Measured on PbTe (rock salt, Fm-3m): band gap 0.31 eV (300 K)."], "structure": {"cell": {"a": 3.96}, "sites": [["Pb", "1a", 0, 0, 0], ["Te", "1b", 0.5, 0.5, 0.5]], "relaxed_in": "r²SCAN+rVV10", "starting_structure": "a calculated one from the Materials Project"}, "ground_state": {"method": "r²SCAN+rVV10", "program": "dft", "energy_above_hull_meV_per_atom": 253, "band_gap_eV": 0.0, "band_gap_with_spin_orbit_eV": 0.0, "magnetic_order": "none"}, "notes_on_the_results": {"notes": ["HSE06 with spin–orbit coupling wasn't run, since so plain a metal would have no gap with it either.", "The remaining notes are on the crystal's structure and ground state.", "The crystal lies 253 meV per atom above another structure of this formula, a measured one (COD 9011358) in space group Fm-3m.", "Spin–orbit coupling takes the ground state's density of states at the Fermi level from 0.58 to 0.78 per eV per atom. So large a change may come from a sharp peak, and is then unreliable."]}, "run_times": {"this_property": ["HSE06 single point with band energies (2 atoms, 256 k-points, bands at 2 k-points): 15 s on 16 vCPUs (AMD EPYC)."]}}